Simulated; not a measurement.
{"formula": "SrNp2F11", "space_group": "Ibam", "property": "electric field gradients and quadrupole couplings", "method": {"name": "r²SCAN+U (U = 1 eV on Np)", "program": "dft", "known_error": "In our tests on 74 crystals, none a known magnet or with a U, 83 quadrupole couplings lay typically 10% from the measured ones, but small ones can be far off, and in four salts with nearly degenerate d orbitals Fe's Mössbauer splittings were mostly 1.6 to 3 times too large."}, "notes": ["The gradients are for atoms at rest. Vzz is the tensor's principal value of largest size. A coupling is the size of eQVzz/h, for the isotope's tabulated quadrupole moment Q (Stone, IAEA, INDC(NDS)-0833, 2021). A site's number counts its element's sites in the structure's order.", "Spin–orbit coupling is left out, which can move the gradients at and beside Np. In our tests it moved some heavy elements' by next to nothing, and Bi's in Bi₂Se₃ by over half.", "The gradients are those of the magnetic state, whose order, uneven filling of the orbitals or slight distortion can give a site a gradient or an asymmetry that the structure's symmetry forbids. Where it makes a site's atoms differ, the largest is given. An NQR line leaves out the hyperfine field of that order, which would split it.", "The remaining notes are on the crystal's structure and ground state.", "The ground state's moments on neptunium are the spins alone, without the orbital moments that spin–orbit coupling brings. The real moments on neptunium, and their order, may be quite different, or they may vanish.", "r²SCAN+U can choose the wrong magnetic order, or give one to a crystal that really has none."], "caution": "The crystal's structure or ground state is in some doubt; see the notes after the results.", "values": {"sites": {"Sr": {"Vzz_1e21_V_per_m2": 3.19, "asymmetry": 0.44, "Vzz_axis": "along c", "isotope": "87Sr", "quadrupole_coupling_size_MHz": 23.6, "highest_NQR_line_MHz": 3.86}, "Np": {"Vzz_1e21_V_per_m2": null}, "F1": {"Vzz_1e21_V_per_m2": 8.07, "asymmetry": 0.68}, "F2": {"Vzz_1e21_V_per_m2": 8.06, "asymmetry": 0.01}, "F3": {"Vzz_1e21_V_per_m2": 5.45, "asymmetry": 0.46}, "F4": {"Vzz_1e21_V_per_m2": 5.29, "asymmetry": 0.15}}}, "structure": {"cell": {"a": 8.434, "b": 10.522, "c": 11.412}, "sites": [["Sr", "4a", 0, 0, 0.25], ["Np", "8j", 0.1478, 0.3194, 0], ["F", "4d", 0.5, 0, 0], ["F", "8j", 0.1326, 0.7136, 0], ["F", "16k", 0.0911, 0.1862, 0.1326], ["F", "16k", 0.2338, 0.0743, 0.3692]], "relaxed_in": "r²SCAN+U (U = 1 eV on Np)", "starting_structure": "a calculated one from the Alexandria database"}, "ground_state": {"method": "r²SCAN+U", "program": "dft", "energy_above_hull_meV_per_atom": 57, "magnetic_order": "ferromagnetic", "kind_of_order_is_decided_in_this_method": false}, "notes_on_the_results": {"notes": ["In 10²¹ V/m², Vzz comes out as −24.2 (asymmetry 0.04) at Np. That isn't given as a value, since the f shell may be partly filled, and this calculation can't be relied on for which of its orbitals are filled.", "At F1, F2, F3 and F4, a coarser mesh of k-points may change the gradient by up to a quarter, or by 0.04 × 10²¹ V/m² where it is small.", "The remaining notes are on the crystal's structure and ground state.", "The magnetic order is undecided, since the lowest states are too close to rank with confidence.", "The electrons with a U may settle in several states, and this is the lowest that a search found in this cell.", "The ground state's Fermi level lies about 0.2 eV above a gap of about 0.7 eV, with 2 electrons between them for every 28 atoms, and about 0.2 eV below a gap of about 1.1 eV, with 2 holes between them for every 28 atoms.", "The crystal comes out as a metal with its U, which suits insulators: a U favours moments, and an order of charges or orbitals that would open a gap can be missed."]}, "run_times": {"this_property": ["r²SCAN+U single point with electric field gradients, 2 runs (28 atoms, spin-polarised): 64 s (96 k-points) and 2.1 min (6×6×6 k-mesh) on 16 vCPUs."]}}